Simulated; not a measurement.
{"molecule": "Ta(OMe)3", "what": "The cross section and rate for the ionisation of trimethoxotantalum by electrons, with its polarisability, in the gas", "formula": "C3H9O3Ta", "ligands": {"OMe": "methoxo"}, "about": "Each species is calculated as one molecule in vacuum, in its lowest form found. Molecules are chosen to fill series, and some have never been made.", "series": ["The ions of M(OMe)3, in the gas", "The ions of TaX3, in the gas", "The ions of TaCl₃₋ₙ(OMe)ₙ, in the gas", "The ions of Ta(OMe)ₙ, in the gas"], "method": {"structure": "The lowest form found of the neutral, a singlet, from starts that the learned potential OrbMol-v2 proposed. It was relaxed in ωB97X-D3(BJ), in PySCF.", "cross_section": "The binary-encounter-Bethe (BEB) model of Kim and Rudd (Phys. Rev. A 50, 3954), a formula with no fitted constant, on the binding and kinetic energies of Hartree–Fock orbitals from PySCF 2.15.1. Those are in def2-TZVP. The level with the largest share (100%) of the orbital that ωB97X-D3(BJ)'s ion lacks is moved to ωB97M-V's vertical ionisation energy, as is any that lies above that, and the others keep Hartree–Fock's energies, which are often too deep. The rates depend strongly on those levels, so they're rougher than the peak. It's the total over all the ions that a collision gives, but leaves out excitation followed by autoionisation. Orbitals of like energies are listed together. Atoms beyond Ne have that basis uncontracted, and SBKJC core potentials, after Huo and Kim (Chem. Phys. Lett. 319, 576). Ionisation from those cores is left out.", "on_G₀W₀'s_levels": "The same sum, on ωB97X-D3(BJ)'s orbitals in that basis, with their binding energies from PySCF's G₀W₀ (density-fitted, by analytic continuation), and with no level moved. Each estimates a band of the photoelectron spectrum, without spin–orbit coupling, though beyond about 20 eV a real band often breaks up into satellites. Levels that DFT puts deeper than 40 eV only keep DFT's energies, and are marked so. A level's make-up is Löwdin's, in the free atoms' orbitals.", "dipole_and_polarisability": "ωB97M-V without its VV10 term, in PySCF, with all electrons in x2c-TZVPPall and diffuse functions. The polarisability is the electronic part alone, from the dipole in small static fields."}, "checks_against_measurements": ["On 1 measured peak cross section of a transition metal's compound, BEB on Hartree–Fock's levels is off by 0.30 Å² (2.0%), but that is too few to judge. BEB on G₀W₀'s levels is off by 9.7%.", "The rates, and the cross sections away from the peak, aren't checked.", "On 23 measured first photoelectron bands of transition metals' compounds (mostly closed shells), G₀W₀ is off by a mean of 0.25 eV (2.6%) and at most 0.7 eV, which passes the limit of 5% that was set beforehand. Their deeper levels aren't checked.", "On 16 measured polarisabilities (of hydrides, halides, three metallocenes and OsO4), ωB97M-V is off by a mean of 0.31 Å³ (3.6%), which passes the limit of 6% that was set beforehand, as do its trends. It had no case like this one, so this counts as unchecked."], "vertical_ionisation_energy_eV": {"ωB97M-V": 5.9, "PBE0-D3(BJ)": 5.7, "r²SCAN-D4": 5.58, "B2GP-PLYP-D3(BJ)": 5.75, "CCSD(T)": 5.87}, "Hartree–Fock_orbitals_[binding_eV,kinetic_eV,electrons]": [[6.4, 27.1, 2, "moved to the ionisation energy"], [12.1, 52.4, 4], [12.6, 48.1, 8], [16.7, 42.9, 4], [16.9, 35.1, 8], [17.6, 47.5, 6], [24.9, 44.4, 6], [35.9, 72.0, 6], [48.7, 46.6, 2], [49.9, 46.2, 4], [88.2, 36.0, 2], [307.0, 436.0, 6], [559.2, 794.3, 6]], "BEB_cross_section_Å²": {"8 eV": 1.09, "10 eV": 1.98, "12 eV": 2.66, "15 eV": 4.32, "20 eV": 7.53, "30 eV": 12.8, "50 eV": 17.2, "70 eV": 18.3, "100 eV": 18.0, "200 eV": 14.6, "500 eV": 8.76, "1000 eV": 5.36}, "its_peak": {"eV": 78, "Å²": 18.4}, "BEB_rate_coefficient_for_Maxwellian_electrons_m³_per_s": {"kT = 2 eV": {"value": 2.4e-15, "with_the_methods'_highest_and_lowest_ionisation_energies": [2.4e-15, 3e-15]}, "kT = 3 eV": {"value": 9.4e-15, "with_the_methods'_highest_and_lowest_ionisation_energies": [9.4e-15, 1.1e-14]}, "kT = 5 eV": {"value": 3.6e-14, "with_the_methods'_highest_and_lowest_ionisation_energies": [3.6e-14, 4e-14]}, "kT = 10 eV": {"value": 1.4e-13, "with_the_methods'_highest_and_lowest_ionisation_energies": [1.4e-13, 1.5e-13]}}, "on_G₀W₀'s_levels": {"G₀W₀_levels_[binding_eV,kinetic_eV,electrons,make-up]": [[5.6, 26.2, 2, "58% Ta 5d, 40% Ta 6s"], [10.8, 55.8, 4, "73% O 2p"], [11.4, 50.5, 8, "58% O 2p"], [15.5, 40.3, 4, "42% C 2p, 33% O 2p"], [15.6, 33.8, 8, "47% C 2p, 25% O 2p"], [16.0, 48.7, 4, "47% O 2p, 25% C 2p"], [16.4, 50.8, 2, "51% O 2p, 24% C 2p"], [22.2, 46.5, 6, "36% C 2s, 30% H 1s"], [30.5, 72.2, 6, "65% O 2s"], [44.0, 46.9, 2, "100% Ta 5p", "DFT's"], [45.2, 46.0, 4, "94% Ta 5p", "DFT's"], [79.1, 36.5, 2, "97% Ta 5s", "DFT's"], [281.0, 435.6, 6, "99% C 1s", "DFT's"], [523.1, 793.8, 6, "100% O 1s", "DFT's"]], "BEB_cross_section_Å²": {"8 eV": 1.41, "10 eV": 2.38, "12 eV": 3.45, "15 eV": 5.58, "20 eV": 9.69, "30 eV": 15.5, "50 eV": 20.2, "70 eV": 21.2, "100 eV": 20.7, "200 eV": 16.6, "500 eV": 9.83, "1000 eV": 5.99}, "its_peak": {"eV": 73, "Å²": 21.2}, "BEB_rate_coefficient_for_Maxwellian_electrons_m³_per_s": {"kT = 2 eV": 3.1e-15, "kT = 3 eV": 1.2e-14, "kT = 5 eV": 4.6e-14, "kT = 10 eV": 1.8e-13}, "agreement": "Its first level, at 5.62 eV, is 4% below ωB97M-V's vertical ionisation energy without its spin–orbit shift. Its peak is 16% above that on Hartree–Fock's levels, and its rate at kT = 3 eV is 29% above theirs."}, "in_ωB97M-V": {"dipole_moment_D": 0.04, "mean_polarisability_Å³": 17.2}, "atoms_in_ωB97X-D3(BJ)_Å": "Ta 0.000 0.000 0.000; C -2.931 -1.176 0.781; O -1.672 -0.674 0.438; H -3.719 -0.576 0.298; H -3.073 -1.136 1.874; H -3.025 -2.223 0.450; C 1.249 -0.573 -2.949; O 0.723 -0.330 -1.677; H 0.477 -1.009 -3.604; H 2.095 -1.277 -2.878; H 1.605 0.369 -3.398; C 1.655 1.789 2.156; O 0.943 1.011 1.237; H 2.102 2.659 1.650; H 2.458 1.189 2.613; H 0.982 2.148 2.952", "run_times": ["ωB97X-D3(BJ) relaxations of a neutral species, with its vibrations, and its single points in four functionals and with spin–orbit coupling, and its ions at that structure, its Hartree–Fock orbitals and its dipole in small fields, in PySCF (16 atoms): 1,123 s on 8 vCPUs (AMD EPYC).", "ωB97X-D3(BJ) single points of a neutral and its cation, with the neutral's Hartree–Fock orbitals and G0W0 levels, in PySCF (16 atoms): 89 s on 8 vCPUs (AMD EPYC)."]}